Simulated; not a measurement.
{"formula": "Ba4Rh3C5", "space_group": "C2/m", "property": "optical response and colour of a metal", "method": {"name": "r²SCAN", "program": "dft", "known_error": "In our tests on 21 metals, its reflectance near 633 nm missed the measured one by 4 percentage points in the median, but by 19 to 28 in copper, TiN and AuAl₂, and in an earlier test by 38 in VN."}, "notes": ["The spectrum is that of independent particles, without local fields or spin–orbit coupling. The free electrons' damping isn't calculated, but taken as 0.1 eV. The transitions between bands are smeared by 0.1 eV, and their lifetimes, which would smooth peaks and dips, are left out.", "A reflectance is a flat surface's at normal incidence, and the colour is that of its mirror reflection in daylight. They and ε are means over polarisations. The film is free-standing and has that mean ε, and the sunlight is AM1.5G. The sphere is far smaller than the wavelength, and a value for a range is a mean over photon energy. The dip is the lowest clear local minimum from 390 to 750 nm, and its place is only rough.", "The lowest plasmon is taken as the first energy at which ε₁ rises through zero with an ε₂ under 2, or under 5 if that zero is sharp. The strongest peak of energy loss can lie far higher. Over 8 eV ε₁ often grazes zero, so the plasmon can be many eV wide, and another zero could have counted. Its energy hasn't been tested against measurement."], "structure": {"cell": {"a": 11.973, "b": 4.136, "c": 10.933, "beta": 109.01}, "sites": [["Ba", "4i", 0.0949, 0, 0.3922], ["Ba", "4i", 0.2505, 0, 0.8448], ["Rh", "2a", 0, 0, 0], ["Rh", "4i", 0.4616, 0, 0.1609], ["C", "2b", 0, 0.5, 0], ["C", "4i", 0.3397, 0, 0.3891], ["C", "4i", 0.399, 0, 0.3102]], "relaxed_in": "r²SCAN", "starting_structure": "a calculated one from the Alexandria database"}, "values": {"unscreened_plasma_energy_of_free_electrons_eV": 1.96, "least_unscreened_plasma_energy_over_polarisations_eV": 0.6, "polarisation_of_plasmon_and_onset": "in the direction in which the crystal conducts best", "lowest_plasmon_eV": 20.25, "interband_onset_eV": null, "reflectance_percent": {"450 nm": 37, "550 nm": 39, "633 nm": 34, "650 nm": 33}, "permittivity_at_633_nm": {"ε1": 7.3, "ε2": 7.6}, "dip_in_reflectance": {"wavelength_nm": 720, "reflectance_percent": 29}, "interband_ε2": {"0.5 eV": 26, "0.75 eV": 18, "1 eV": 8.4, "1.25 eV": 8.4, "1.5 eV": 7.3, "2 eV": 7.9, "3 eV": 8.1, "5 eV": 4.0}, "colour_CIELAB": {"L*": 68, "a*": -5, "b*": 1, "C*": 5}, "sunlight_absorbed_by_an_opaque_piece_percent": 61, "daylight_through_a_10_nm_film_percent": 42, "width_of_hyperbolic_range_eV": 0.37, "absorption_of_a_small_sphere_in_water_um2_per_um3": {"400 to 700 nm": 18, "700 to 1350 nm": 9.4}, "mean_interband_ε2_from_800_to_2500_nm": 13}, "ground_state": {"method": "r²SCAN", "program": "dft", "energy_above_hull_meV_per_atom": 0, "magnetic_order": "none"}, "notes_on_the_results": {"notes": ["The free electrons' plasma energy is 1.96 eV (2.8 along b, 1.8 at 4° from c and 0.6 nearly perpendicular to the bc plane). The plasmon is given for light polarised in the direction in which the crystal conducts best. That polarisation's ε₁ first rises through zero at 1.59 eV, but with an ε₂ of 5.7 that is too damped to count as a plasmon. The lowest zero that is sharp, or has little loss, is the plasmon at 20.25 eV.", "Up to 8 eV, the mean ε₂ of the transitions between bands has a local peak of 9.8 at 2.3 eV. For light polarised in the direction in which the crystal conducts best, the ε₂ of the transitions between bands is already over 1 at 0.3 eV, the lowest energy that is looked at, so no onset is given. A clear window, in which it stays under 1 just above the plasmon, is looked for only where the plasmon lies under 5 eV.", "At 633 nm, depending on the polarisation, the reflectance runs from 30 to 38%, a contrast of 8 points.", "Between 0.5 and 5 eV, a small sphere of it in water absorbs with its most prominent peak at 1.56 eV, where its cross-section for each volume is 13 μm² per μm³ and ε is −0.39 + 5.8i for the polarisation that absorbs most. By 5 eV that cross-section has risen further, to 54. The sphere's plasmon needs ε₁ near −3.5 and a small ε₂.", "From 0.74 eV to 1.11 eV the crystal is hyperbolic: ε₁ is negative for one polarisation and positive for another, and in both larger in size than ε₂. The loss matters least at 0.92 eV, where ε is −18 + 9.7i along b and 10 + 4.0i at 9° from a. Its lower end is set by the negative ε₁, and just beyond it ε is −29 + 29i along b. Its upper end is set by the negative ε₁, and just beyond it ε is −6.5 + 6.6i along b."]}, "run_times": {"this_property": ["r²SCAN single point with independent-particle optics (12 atoms, 288 k-points, 144-point k-mesh for the optics, 165 bands, k·p interpolation between the k-points): 46 s on 16 vCPUs (AMD EPYC)."]}}